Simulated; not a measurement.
{"formula": "BN", "space_group": "R3m", "property": "lattice thermal conductivity", "of": {"temperature_K": 600}, "method": {"name": "the phonons' Boltzmann equation with three-phonon, four-phonon and isotope scattering, and wave-like tunnelling between branches, on forces from r²SCAN+rVV10", "program": "The DFT code, phono3py 4.13 and FourPhonon 1.3, with our own scripts for the force constants", "known_error": "In our test of r²SCAN+rVV10 near 300 K on 14 crystals of layers or chains, and none of molecules, it was typically a factor of 1.4 from the measured value, and mostly too high."}, "notes": ["The conductivity is a mean over directions, for the perfect lattice as it is at 0 K, whether or not that survives to this temperature.", "The force constants were fitted to the forces in 104 randomly displaced supercells, with Born charges found by perturbation theory with r²SCAN.", "Across weak bonds the value is the least sure: in three layered crystals, other random supercells moved it by 11 to 24%, and the ratio of the best direction to the worst by up to 37%.", "The strongest bonds set the cubic forces' share, which says little of a loosely held atom.", "The carriers' medians are weighted by the heat that each mode carries, and that of the free path needn't be the product of the other two. These medians follow whichever modes still carry the heat, so more scattering can raise them.", "The carriers' speed along a direction is only its part that way, and the figures that name no direction are of the mean.", "Branches are counted from the lowest at each wavevector.", "The phonons' mesh has 11,109 wavevectors, and a listed mode's share of the heat is that of all its equivalent wavevectors together. The modes nearest Γ also stand for the longer waves that the mesh misses, so their shares, and those of the lowest frequencies, depend on the mesh. The four-phonon rates are sampled at random, so the lifetime and share of a mode that is scattered mostly that way can be far off.", "The grains' walls are taken to scatter every phonon. The values by axis within one grain include tunnelling.", "Wavevectors q are in the reciprocal axes of the conventional cell.", "The remaining notes are on the crystal's structure and ground state.", "The gap in r²SCAN+rVV10 is typically 20 to 30% too narrow, by our tests."], "values": {"conductivity_W_per_m_K": 120, "conductivity_by_axis_W_per_m_K": {"a": 180, "b": 180, "c": 4.8}, "isotopically_pure_conductivity_W_per_m_K": 140, "conductivity_in_100_nm_grains_W_per_m_K": 90, "conductivity_by_axis_within_one_100_nm_grain_W_per_m_K": {"a": 130, "b": 130, "c": 2.6}, "frequency_below_which_heat_is_carried_in_100_nm_grains_cm-1": {"50%": 611, "90%": 899}, "percent_of_heat_by_the_lowest_three_branches_in_100_nm_grains": 82, "lattice_thermal_diffusivity_mm2_per_s": 37, "isochoric_heat_capacity_MJ_per_m3_K": 3.31, "heat_carriers": {"median_free_path_nm": 32, "median_speed_km_per_s": 11, "median_lifetime_ps": 2.7, "percent_of_heat_capacity_that_carries_half_the_heat": 8.3}, "heat_carriers_along_the_best_direction": {"median_speed_km_per_s": 10.0, "median_lifetime_ps": 2.7, "percent_of_heat_capacity_that_carries_half_the_heat": 5.2}, "heat_carriers_along_the_worst_direction": {"median_speed_km_per_s": 3.6, "median_lifetime_ps": 6.8, "percent_of_heat_capacity_that_carries_half_the_heat": 0.12}, "frequency_below_which_heat_is_carried_cm-1": {"50%": 587, "90%": 852}, "percent_of_heat_by_frequency_cm-1": {"0 to 200": 19, "200 to 400": 18, "400 to 600": 14, "600 to 800": 35, "800 to 1000": 8, "1000 to 1200": 4, "over 1200": 2}, "percent_of_heat_by_branch": {"1": 7, "2": 39, "3": 39, "4": 13, "5": 0, "6": 1}, "modes_that_carry_the_most_heat": [{"branch": 2, "at": "q = (1/23, 0, 0)", "equivalent_wavevectors": 6, "frequency_cm-1": 82, "speed_km_per_s": 12, "lifetime_ps": 21, "percent_of_heat": 0.7}, {"branch": 2, "at": "q = (0, 1/23, 1/7)", "equivalent_wavevectors": 6, "frequency_cm-1": 83, "speed_km_per_s": 12, "lifetime_ps": 25, "percent_of_heat": 0.7}, {"branch": 2, "at": "q = (1/23, 0, 1/7)", "equivalent_wavevectors": 6, "frequency_cm-1": 83, "speed_km_per_s": 12, "lifetime_ps": 21, "percent_of_heat": 0.6}, {"branch": 2, "at": "q = (0, 1/23, 2/7)", "equivalent_wavevectors": 6, "frequency_cm-1": 85, "speed_km_per_s": 12, "lifetime_ps": 24, "percent_of_heat": 0.5}, {"branch": 2, "at": "q = (0, 1/23, 3/7)", "equivalent_wavevectors": 6, "frequency_cm-1": 87, "speed_km_per_s": 12, "lifetime_ps": 28, "percent_of_heat": 0.5}, {"branch": 3, "at": "q = (1/23, 0, 0)", "equivalent_wavevectors": 6, "frequency_cm-1": 134, "speed_km_per_s": 20, "lifetime_ps": 4.9, "percent_of_heat": 0.4}, {"branch": 3, "at": "q = (0, 0, 1/7)", "equivalent_wavevectors": 2, "frequency_cm-1": 20, "speed_km_per_s": 4.1, "lifetime_ps": 470, "percent_of_heat": 0.4}, {"branch": 2, "at": "q = (1/23, 1/23, 1/7)", "equivalent_wavevectors": 12, "frequency_cm-1": 145, "speed_km_per_s": 12, "lifetime_ps": 9.1, "percent_of_heat": 0.4}], "heat_capacity_weighted_anharmonic_linewidth_percent_of_frequency": 0.85, "cubic_forces_at_classical_thermal_displacements_percent_of_harmonic": 13, "four_phonon_percent_of_heat_carrying_phonons_scattering": 16, "tunnelling_percent_of_conductivity": 0}, "structure": {"cell": {"a": 2.5, "c": 9.759}, "sites": [["B", "3a", 0, 0, 0], ["N", "3a", 0, 0, 0.333]], "relaxed_in": "r²SCAN+rVV10", "starting_structure": "a calculated one from the Materials Project"}, "ground_state": {"method": "r²SCAN+rVV10", "program": "dft", "energy_above_hull_meV_per_atom": 0, "magnetic_order": "none"}, "notes_on_the_results": {"notes": ["The conductivity would be 36% higher without four-phonon scattering, and 10% lower in the relaxation-time approximation. The rise without four-phonon scattering is more than those collisions' share suggests, partly since it rests on modes with little other scattering, which are sampled coarsely.", "By the fitted force constants, the lowest optical mode at Γ is 762 cm⁻¹, moving the atoms mostly along c, with 56% of its kinetic energy on B and 44% on N; and the lowest mode of the waves that double the cell, at q = (0, 0, 3/2), is 57 cm⁻¹, moving the atoms mostly perpendicular to c, with 56% of its kinetic energy on N and 44% on B. A mode can be low because its atoms are heavy, so these shares needn't show which atom is held most loosely.", "A separate calculation of its harmonic spectrum, by frozen waves, found no imaginary mode at its own wavevectors."]}, "run_times": {"this_property": ["Drawing of randomly displaced supercells: 1 s on 4 vCPUs (AMD EPYC).", "r²SCAN+rVV10 single point, 104 runs: from 2 s (18 atoms, 12 k-points) to 11 s (30 atoms, 20 k-points) on 4 vCPUs (AMD EPYC), summing to 10 min.", "r²SCAN+rVV10 single point, 4 runs (30 atoms): from 3 s to 6 s (both of those: 3×3×3 k-mesh) on 16 vCPUs (AMD EPYC), summing to 18 s.", "r²SCAN DFPT permittivity and Born charges with their ground state (2 atoms, 675 k-points, further k-points of its own for the field's response): 6 s on 4 vCPUs (AMD EPYC).", "phono3py and FourPhonon, phonon Boltzmann transport with three-phonon scattering and randomly sampled four-phonon processes, after a fit of force constants to given forces (2 atoms, 11,109 three-phonon q-points): 11 min on 16 vCPUs (AMD EPYC).", "Together these used 3.7 vCPU-hours."]}}